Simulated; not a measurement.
{"formula": "Ba2MgGe2O7", "space_group": "P-42_1m", "property": "lattice thermal conductivity", "of": {"temperature_K": 600}, "method": {"name": "the phonons' Boltzmann equation with three-phonon, four-phonon and isotope scattering, and wave-like tunnelling between branches, on forces from r²SCAN", "program": "The DFT code, phono3py 4.13 and FourPhonon 1.3, with our own scripts for the force constants", "known_error": "In our test of r²SCAN near 300 K on 7 crystals with such strongly damped phonons, it was typically a factor of 1.4 from the measured value, and mostly too low."}, "notes": ["The crystal is taken as perfectly ordered, and any mixing of its elements on one kind of site, as in a solid solution, would usually lower the conductivity, and greatly if their masses differ widely.", "The conductivity is a mean over directions, for the perfect lattice as it is at 0 K, whether or not that survives to this temperature.", "The force constants were fitted to the forces in 58 randomly displaced supercells, with Born charges found by perturbation theory with r²SCAN.", "The strongest bonds set the cubic forces' share, which says little of a loosely held atom.", "The carriers' medians are weighted by the heat that each mode carries, and that of the free path needn't be the product of the other two. These medians follow whichever modes still carry the heat, so more scattering can raise them.", "Branches are counted from the lowest at each wavevector.", "The phonons' mesh has 225 wavevectors, and a listed mode's share of the heat is that of all its equivalent wavevectors together. The modes nearest Γ also stand for the longer waves that the mesh misses, so their shares, and those of the lowest frequencies, depend on the mesh. The four-phonon rates are sampled at random, so the lifetime and share of a mode that is scattered mostly that way can be far off.", "Tunnelling between branches is in the conductivity, and is left out of the shares of the heat and of the medians.", "The grains' walls are taken to scatter every phonon. The values by axis within one grain have the bulk crystal's tunnelling.", "An element's sites are numbered in the order in which the structure lists them.", "Wavevectors q are in the reciprocal axes of the conventional cell.", "The remaining notes are on the crystal's structure and ground state.", "The gap in r²SCAN is typically 20 to 30% too narrow, by our tests."], "caution": "Some of these results are doubtful; see the notes after them.", "structure": {"cell": {"a": 8.388, "c": 5.562}, "sites": [["Ba", "4e", 0.1651, 0.6651, 0.4911], ["Mg", "2a", 0, 0, 0], ["Ge", "4e", 0.3589, 0.8589, 0.0421], ["O", "2c", 0, 0.5, 0.8394], ["O", "4e", 0.3612, 0.8612, 0.7315], ["O", "8f", 0.0792, 0.1829, 0.8142]], "relaxed_in": "r²SCAN", "starting_structure": "a calculated one from the Materials Project"}, "values": {"conductivity_W_per_m_K": 1.5, "conductivity_by_axis_W_per_m_K": {"a": 1.7, "b": 1.7, "c": 1.2}, "isotopically_pure_conductivity_W_per_m_K": 1.6, "conductivity_in_100_nm_grains_W_per_m_K": 1.3, "conductivity_by_axis_within_one_100_nm_grain_W_per_m_K": {"a": 1.4, "b": 1.4, "c": 1.1}, "frequency_below_which_heat_is_carried_in_100_nm_grains_cm-1": {"50%": 48, "90%": 364}, "percent_of_heat_by_the_lowest_three_branches_in_100_nm_grains": 62, "lattice_thermal_diffusivity_mm2_per_s": 0.66, "isochoric_heat_capacity_MJ_per_m3_K": 2.35, "heat_carriers": {"median_free_path_nm": 19, "median_speed_km_per_s": 2.4, "median_lifetime_ps": 6.4, "percent_of_heat_capacity_that_carries_half_the_heat": 0.39}, "frequency_below_which_heat_is_carried_cm-1": {"50%": 40, "90%": 302}, "percent_of_heat_by_frequency_cm-1": {"0 to 50": 61, "50 to 100": 16, "100 to 150": 5, "150 to 200": 2, "200 to 250": 3, "250 to 300": 3, "300 to 350": 2, "350 to 400": 3, "400 to 450": 1, "over 450": 5}, "percent_of_heat_by_branch": {"1": 24, "2": 29, "3": 17, "4": 3, "5": 1, "6": 1, "7 to 72": 25}, "modes_that_carry_the_most_heat": [{"branch": 2, "at": "q = (1/5, 0, 0)", "equivalent_wavevectors": 4, "frequency_cm-1": 24, "speed_km_per_s": 2.9, "lifetime_ps": 38, "percent_of_heat": 11.2}, {"branch": 1, "at": "q = (1/5, 0, 1/9)", "equivalent_wavevectors": 8, "frequency_cm-1": 27, "speed_km_per_s": 2.4, "lifetime_ps": 25, "percent_of_heat": 8.5}, {"branch": 3, "at": "q = (1/5, 0, 0)", "equivalent_wavevectors": 4, "frequency_cm-1": 40, "speed_km_per_s": 4.5, "lifetime_ps": 9.9, "percent_of_heat": 7.2}, {"branch": 2, "at": "q = (1/5, 0, 1/9)", "equivalent_wavevectors": 8, "frequency_cm-1": 30, "speed_km_per_s": 2.7, "lifetime_ps": 11, "percent_of_heat": 4.6}, {"branch": 3, "at": "q = (0, 0, 1/9)", "equivalent_wavevectors": 2, "frequency_cm-1": 34, "speed_km_per_s": 5.0, "lifetime_ps": 12, "percent_of_heat": 4.3}, {"branch": 1, "at": "q = (1/5, 1/5, 0)", "equivalent_wavevectors": 4, "frequency_cm-1": 30, "speed_km_per_s": 2.4, "lifetime_ps": 17, "percent_of_heat": 3.0}, {"branch": 3, "at": "q = (1/5, 1/5, 0)", "equivalent_wavevectors": 4, "frequency_cm-1": 56, "speed_km_per_s": 4.0, "lifetime_ps": 6.0, "percent_of_heat": 2.9}, {"branch": 2, "at": "q = (1/5, 1/5, 1/9)", "equivalent_wavevectors": 8, "frequency_cm-1": 35, "speed_km_per_s": 2.4, "lifetime_ps": 9.7, "percent_of_heat": 2.9}], "heat_capacity_weighted_anharmonic_linewidth_percent_of_frequency": 5.8, "cubic_forces_at_classical_thermal_displacements_percent_of_harmonic": 23, "four_phonon_percent_of_heat_carrying_phonons_scattering": 17, "tunnelling_percent_of_conductivity": 33}, "ground_state": {"method": "r²SCAN", "program": "dft", "energy_above_hull_meV_per_atom": 0, "magnetic_order": "none"}, "notes_on_the_results": {"notes": ["The conductivity would be 15% higher without four-phonon scattering, and unchanged in the relaxation-time approximation.", "Our own correction for the longest sound waves, which phono3py's mesh samples poorly, gives 14% of the conductivity.", "Tunnelling isn't calculated again for the mean values without four-phonon scattering, with one isotope of each element and in grains, but is held at 0.51 W/(m K).", "By the fitted force constants, the lowest optical mode at Γ is 58 cm⁻¹, moving the atoms mostly perpendicular to c, with 96% of its kinetic energy on Ba; and the lowest mode of the waves that double the cell, at X, is 49 cm⁻¹, moving the atoms mostly along c, with 56% of its kinetic energy on Ba, 20% on Ge and 20% on O (12% on O3).", "At 600 K its phonons are strongly damped. Heat then also shifts their frequencies, which is left out, and can change the value by a third or more.", "A separate calculation of its harmonic spectrum, by frozen waves, found no imaginary mode at its own wavevectors."]}, "run_times": {"this_property": ["Drawing of randomly displaced supercells: 2 s on 4 vCPUs (Intel Xeon).", "r²SCAN single point, 62 runs: from 8 s (72 atoms, 3 k-points) to 29 s (120 atoms, 4 k-points) on 16 vCPUs (AMD EPYC), summing to 18 min.", "r²SCAN DFPT permittivity and Born charges with their ground state (24 atoms, 24 k-points, further k-points of its own for the field's response): 22 s on 16 vCPUs (AMD EPYC).", "phono3py and FourPhonon, phonon Boltzmann transport with three-phonon scattering and randomly sampled four-phonon processes, after a fit of force constants to given forces (24 atoms, 225 three-phonon q-points): 2.9 min on 16 vCPUs (Intel Xeon).", "Together these used 5.5 vCPU-hours."]}}